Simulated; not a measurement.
{"material": "amorphous SiO₂/largely crystalline HfO₂ with an oxide layer of 75% Ba and 25% Gd", "family": "dipole layers between amorphous silica and largely crystalline hafnia", "design": {"dopant": "Gd", "codopant": "Ba", "share": 75}, "added_cations_1e14_per_cm2": {"Ba": 5.44, "Gd": 1.81}, "method": "Learned potentials made this structure. NEP89 quenched the two films, and PET-MAD relaxed them, and then, with every mass set to 25 u, melted the middle of the stack at 5000 K, held it at 3200 K for 4.5 ps, cooled it to 1400 K in 9 ps and then to 100 K, and relaxed it. r²SCAN in VASP at 420 eV (PAW, Γ point, dipole correction) then relaxed it for up to 12 steps, towards 0.12 eV/Å. Atoms tagged 0 stayed where the potentials put them, and those tagged 2 moved as one body. A threshold shift is the vacuum step of a blank, which is the same stack with a layer of HfO₂, less this stack's. The learned potential is poor for open 4f shells, so it melted Y in place of Gd, and only the DFT relaxation tells the two apart. There Gd is trivalent, with its 4f electrons held in the core, so their levels are left out of the gap. Our DFT code has no PAW file of Eu, Gd or Yb with 4f in the core, so VASP calculated these cells. The undoped ones are our DFT code's.", "check_against_measurements": "This method missed its check: for six elements, differences between mean shifts were 0.32 V off, where 0.25 was allowed and predicting no change gives 0.44. That supports a large change's direction, and not its size. The other quantities are unchecked. No measured shift was compared for Ba. Measured with Gd alone, in other stacks: about −0.35 V from a cap of unknown dose, though +0.11 V without the gate's silicon overlayer (Caraveo-Frescas et al., Applied Physics Letters, 2012).", "limits": "There is no silicon channel, gate metal or fixed charge, and the layer was put at the interface by hand. The potentials have no explicit long-range electrostatics. PET-MAD's energies favour large dipoles more than r²SCAN's do, so it probably exaggerates differences between layers. The slab's free faces can set its gap. The melt's height is fixed by an assumed volume for each oxide, which the added thickness mostly repeats.", "note": "This is one small glass. Its step scatters from glass to glass by 0.6 to 1.2 V, depending on the layer, so only the mean of many is a prediction. A state's shares are of its weight inside VASP's PAW spheres, and another division would give other shares.", "zero_of_the_shifts": "The blank only adds HfO₂ to HfO₂, which should shift nothing, yet its vacuum step lies 0.26 ± 0.05 V from that of the stack with no layer, for an unknown cause. So the zero of these shifts is unsure by about that much, and those from the blank were mostly more negative than the measured ones.", "threshold_shift_of_all_cells_V": {"mean": -1.005, "standard_error": 0.079, "cells": 126, "mean_from_the_stack_with_no_layer": -0.74}, "r2SCAN": {"vacuum_step_hafnia_less_silica_eV": -0.075, "slab_gap_eV": 4.116, "highest_filled_state_shares": {"O": 0.9, "Si": 0.0, "Hf": 0.01, "Gd": 0.05, "Ba": 0.04}, "lowest_empty_state_shares": {"O": 0.5, "Si": 0.39, "Hf": 0.03, "Gd": 0.06, "Ba": 0.02}, "threshold_shift_V": -1.747, "largest_force_left_eV_per_angstrom": 0.891, "dopants": {"Ba": {"effective_coordination_number": 5.88, "oxygen_bond_angstrom": 2.735, "share_of_its_oxygens_on_Si": 0.29, "share_of_its_oxygens_on_Hf": 0.68}, "Gd": {"effective_coordination_number": 4.71, "oxygen_bond_angstrom": 2.246, "share_of_its_oxygens_on_Si": 0.11, "share_of_its_oxygens_on_Hf": 0.78}}, "Si_O_Si_bridges": 48, "oxygens_on_one_Si": 2, "O_O_bonds": 0}, "structure_from_the_learned_potentials": {"cell_angstrom": [10.5, 10.5, 30.0], "elements": "O O Si O O O O O O Si Si Si Si O O Si O Si O O O Si Si O O Si O O Si O O O O Si O Si Si O O Si O O O O O O O O Si O O O Si O O O O Si Si Si Si O Si Si O O O O O Si O O Hf O O Hf O Hf Hf O O O Hf Hf O O Hf O Hf O Hf O O O Hf O Hf O O O O O Hf O O O O O O O O O O O O O O O O Hf O O Hf Hf O O O Hf O O Hf Hf O O O Hf O O Hf Hf O Hf Hf Hf O Gd O Ba Ba Ba Gd O Ba O Ba O O Ba O O O", "tags": "11001001010010001110111011101010100111100110100101100101011000010011101021212121212121112222221211111221222211121111211111121122221122221221212211111111111111111", "positions_angstrom": [[9.403, 4.753, 11.206], [4.368, 8.61, 10.083], [0.344, 5.976, 6.417], [9.718, 9.804, 5.606], [1.412, 5.051, 11.97], [4.152, 6.838, 8.104], [7.251, 0.693, 5.49], [9.829, 5.458, 13.648], [0.529, 8.757, 7.724], [6.854, 10.147, 11.575], [0.458, 9.596, 9.097], [3.5, 6.407, 6.677], [5.46, 5.656, 12.874], [6.832, 5.11, 6.967], [0.654, 3.058, 8.149], [5.507, 4.121, 6.836], [6.888, 10.24, 9.984], [9.642, 9.718, 11.624], [7.792, 5.531, 9.369], [6.113, 8.684, 8.11], [3.013, 2.018, 8.844], [4.18, 2.988, 9.482], [7.834, 4.801, 10.831], [4.323, 5.068, 6.22], [0.308, 8.816, 12.366], [1.744, 9.422, 11.836], [5.582, 6.025, 14.419], [5.189, 3.599, 8.344], [1.393, 1.994, 9.061], [5.562, 2.706, 5.964], [6.84, 5.395, 11.974], [8.28, 10.356, 7.693], [6.961, 1.13, 12.163], [6.818, 10.139, 8.377], [4.544, 0.043, 5.574], [0.983, 1.845, 12.094], [2.811, 4.22, 11.865], [5.482, 9.562, 12.235], [9.642, 9.357, 10.032], [5.759, 1.071, 6.127], [3.595, 9.379, 7.724], [5.839, 3.127, 13.072], [5.02, 2.154, 10.621], [9.48, 6.137, 7.347], [2.472, 2.762, 12.545], [8.721, 3.647, 7.698], [3.735, 7.748, 5.715], [1.669, 9.335, 10.202], [0.486, 8.895, 6.09], [1.027, 2.35, 10.569], [8.154, 9.366, 12.177], [1.92, 6.02, 6.895], [4.563, 8.34, 8.528], [7.342, 3.256, 10.712], [1.916, 9.595, 5.646], [3.375, 4.137, 10.326], [0.292, 7.362, 5.521], [4.474, 8.397, 11.652], [6.246, 2.536, 11.657], [8.717, 0.44, 6.222], [3.476, 9.358, 6.096], [0.119, 4.393, 5.938], [10.071, 3.192, 6.933], [10.408, 4.587, 12.466], [9.642, 1.796, 6.22], [0.574, 0.648, 8.72], [3.043, 8.64, 12.368], [1.92, 0.449, 12.412], [3.971, 4.9, 12.757], [8.234, 5.179, 7.834], [10.019, 0.754, 11.999], [5.866, 0.78, 7.723], [6.718, 5.936, 22.983], [3.031, 0.022, 16.355], [4.97, 7.049, 22.692], [6.791, 6.802, 18.779], [6.717, 4.563, 24.455], [5.059, 4.37, 20.256], [1.471, 3.272, 24.083], [10.092, 7.515, 17.063], [3.22, 4.563, 24.454], [6.751, 0.13, 20.804], [8.47, 8.522, 24.079], [3.312, 1.537, 17.782], [1.472, 9.778, 22.496], [4.763, 0.383, 18.58], [8.493, 4.363, 20.307], [10.29, 0.549, 20.828], [3.218, 5.936, 22.981], [3.219, 9.813, 24.455], [10.22, 0.689, 22.979], [10.219, 4.566, 24.456], [3.22, 2.122, 24.51], [6.72, 7.372, 24.508], [1.507, 9.668, 20.394], [1.471, 4.527, 22.499], [10.24, 6.97, 19.19], [6.784, 3.3, 19.996], [1.003, 5.439, 18.68], [9.989, 5.742, 20.853], [3.451, 7.66, 17.298], [8.468, 4.527, 22.5], [8.47, 3.272, 24.083], [1.039, 4.999, 15.889], [10.22, 2.124, 24.507], [3.219, 7.372, 24.506], [4.97, 1.801, 22.693], [10.22, 7.375, 24.507], [7.246, 10.377, 15.792], [1.535, 8.113, 18.882], [4.303, 2.528, 16.41], [8.468, 9.777, 22.495], [6.9, 7.525, 16.968], [1.593, 0.307, 18.673], [3.974, 3.029, 19.25], [3.406, 5.661, 20.728], [8.469, 7.052, 22.692], [5.05, 5.624, 18.611], [9.731, 3.084, 19.3], [0.118, 4.197, 17.399], [10.294, 8.524, 20.591], [6.78, 5.767, 20.753], [1.795, 9.029, 16.89], [6.719, 0.686, 22.983], [10.472, 10.274, 16.608], [3.158, 0.585, 20.903], [10.219, 9.815, 24.449], [1.471, 8.522, 24.079], [4.969, 9.774, 22.498], [1.471, 1.804, 22.692], [8.66, 9.824, 20.422], [10.334, 1.253, 17.964], [4.97, 4.525, 22.497], [6.72, 2.122, 24.509], [6.72, 9.813, 24.454], [4.97, 8.52, 24.082], [5.371, 8.128, 19.482], [8.469, 1.803, 22.692], [3.219, 0.686, 22.983], [3.504, 7.152, 19.261], [1.469, 7.052, 22.691], [4.849, 9.952, 20.342], [10.218, 5.938, 22.983], [4.97, 3.271, 24.081], [0.023, 2.969, 12.912], [8.467, 9.122, 17.042], [5.071, 7.02, 12.036], [8.638, 1.545, 14.354], [5.207, 8.546, 15.485], [4.067, 1.426, 14.085], [0.205, 6.77, 15.062], [8.263, 8.184, 19.23], [6.723, 1.952, 17.826], [3.245, 8.598, 20.628], [1.64, 3.291, 20.384], [8.574, 5.521, 18.59], [1.786, 8.143, 15.178], [3.778, 5.094, 16.102], [1.44, 2.695, 17.664], [8.657, 0.284, 18.602], [9.415, 2.579, 16.697]]}, "structure_after_r2SCAN": {"cell_angstrom": [10.5, 10.5, 30.0], "elements": "O O Si O O O O O O Si Si Si Si O O Si O Si O O O Si Si O O Si O O Si O O O O Si O Si Si O O Si O O O O O O O O Si O O O Si O O O O Si Si Si Si O Si Si O O O O O Si O O Hf O O Hf O Hf Hf O O O Hf Hf O O Hf O Hf O Hf O O O Hf O Hf O O O O O Hf O O O O O O O O O O O O O O O O Hf O O Hf Hf O O O Hf O O Hf Hf O O O Hf O O Hf Hf O Hf Hf Hf O Gd O Ba Ba Ba Gd O Ba O Ba O O Ba O O O", "tags": "11001001010010001110111011101010100111100110100101100101011000010011101021212121212121112222221211111221222211121111211111121122221122221221212211111111111111111", "positions_angstrom": [[9.495, 4.815, 11.3], [4.507, 8.38, 10.13], [0.344, 5.976, 6.417], [9.718, 9.804, 5.606], [1.525, 5.082, 12.029], [4.152, 6.838, 8.104], [7.251, 0.693, 5.49], [10.186, 5.538, 13.794], [0.529, 8.757, 7.724], [6.831, 10.241, 11.573], [0.458, 9.596, 9.097], [3.5, 6.407, 6.677], [5.661, 5.339, 12.869], [6.832, 5.11, 6.967], [0.654, 3.058, 8.149], [5.507, 4.121, 6.836], [6.9, 10.341, 9.98], [9.67, 9.767, 11.668], [7.909, 5.571, 9.353], [6.113, 8.684, 8.11], [3.01, 2.039, 8.832], [4.185, 2.984, 9.473], [7.972, 4.824, 10.789], [4.323, 5.068, 6.22], [0.359, 8.84, 12.345], [1.799, 9.396, 11.746], [6.133, 5.546, 14.382], [5.189, 3.599, 8.344], [1.389, 1.995, 9.066], [5.562, 2.706, 5.964], [6.932, 5.533, 11.758], [8.28, 10.356, 7.693], [6.816, 1.229, 12.246], [6.818, 10.139, 8.377], [4.544, 0.043, 5.574], [1.062, 1.852, 12.098], [2.91, 4.212, 11.938], [5.479, 9.58, 12.191], [9.662, 9.402, 10.067], [5.759, 1.071, 6.127], [3.595, 9.379, 7.724], [5.829, 3.544, 12.734], [5.1, 2.123, 10.516], [9.48, 6.137, 7.347], [2.559, 2.728, 12.535], [8.721, 3.647, 7.698], [3.735, 7.748, 5.715], [1.708, 9.291, 10.12], [0.486, 8.895, 6.09], [1.052, 2.366, 10.568], [8.144, 9.48, 12.17], [1.92, 6.02, 6.895], [4.563, 8.34, 8.528], [7.499, 3.259, 10.632], [1.916, 9.595, 5.646], [3.466, 4.127, 10.389], [0.292, 7.362, 5.521], [4.57, 8.245, 11.737], [6.302, 2.628, 11.505], [8.717, 0.44, 6.222], [3.476, 9.358, 6.096], [0.119, 4.393, 5.938], [10.071, 3.192, 6.933], [10.514, 4.626, 12.545], [9.642, 1.796, 6.22], [0.574, 0.648, 8.72], [3.045, 8.535, 12.236], [1.994, 0.424, 12.3], [3.964, 5.027, 12.831], [8.234, 5.179, 7.834], [10.068, 0.797, 12.048], [5.866, 0.78, 7.723], [8.353, 5.609, 22.592], [4.416, -0.389, 16.063], [6.604, 6.722, 22.3], [8.415, 6.491, 18.368], [8.352, 4.236, 24.064], [6.656, 4.063, 19.894], [3.106, 2.945, 23.692], [11.833, 7.269, 16.664], [4.855, 4.236, 24.062], [8.384, -0.188, 20.363], [10.104, 8.195, 23.687], [4.837, 1.074, 17.456], [3.107, 9.45, 22.105], [6.281, -0.031, 18.228], [10.073, 4.08, 19.988], [11.892, 0.186, 20.5], [4.853, 5.609, 22.589], [4.853, 9.486, 24.064], [11.854, 0.362, 22.588], [11.854, 4.238, 24.064], [4.854, 1.795, 24.118], [8.354, 7.045, 24.116], [3.112, 9.346, 20.035], [3.105, 4.2, 22.108], [11.876, 6.641, 18.801], [8.373, 3.0, 19.783], [2.544, 5.067, 18.176], [11.624, 5.416, 20.449], [5.003, 7.287, 17.003], [10.102, 4.2, 22.109], [10.104, 2.945, 23.691], [2.13, 4.544, 15.45], [11.854, 1.797, 24.116], [4.853, 7.044, 24.114], [6.604, 1.474, 22.301], [11.854, 7.048, 24.115], [8.686, 10.123, 15.514], [3.155, 7.738, 18.591], [5.716, 2.016, 15.999], [10.102, 9.45, 22.104], [8.469, 7.174, 16.568], [3.105, 0.017, 18.365], [5.586, 2.734, 18.855], [5.013, 5.34, 20.358], [10.103, 6.724, 22.3], [6.681, 5.317, 18.287], [11.248, 2.792, 18.97], [1.334, 3.862, 17.094], [11.908, 8.182, 20.214], [8.432, 5.477, 20.356], [3.249, 8.494, 16.548], [8.354, 0.359, 22.591], [12.097, 9.923, 16.132], [4.785, 0.255, 20.525], [11.853, 9.488, 24.057], [3.105, 8.195, 23.688], [6.604, 9.447, 22.106], [3.105, 1.476, 22.301], [10.311, 9.462, 20.036], [11.924, 0.886, 17.409], [6.605, 4.198, 22.106], [8.355, 1.795, 24.117], [8.354, 9.486, 24.062], [6.604, 8.193, 23.69], [7.027, 7.81, 19.115], [10.104, 1.476, 22.3], [4.854, 0.359, 22.592], [5.178, 6.85, 18.936], [3.104, 6.725, 22.299], [6.462, 9.593, 20.003], [11.853, 5.61, 22.592], [6.605, 2.944, 23.69], [0.121, 3.0, 12.911], [10.019, 8.809, 16.555], [5.257, 7.036, 12.455], [8.742, 1.802, 14.368], [6.553, 8.035, 15.038], [4.238, 1.142, 13.96], [1.672, 6.383, 14.557], [9.917, 7.816, 18.806], [8.31, 1.446, 17.841], [4.872, 8.288, 20.272], [3.188, 2.998, 19.95], [10.208, 5.148, 18.155], [3.414, 7.644, 14.852], [4.798, 4.556, 16.246], [2.898, 2.368, 17.186], [10.354, -0.126, 18.214], [10.751, 2.218, 16.39]]}, "run_times": ["melt and quench of 2 cells with the learned potential PET-MAD, 64 runs (161 atoms): 1,948 to 7,378 s each on 4 vCPUs (AMD EPYC, Intel Xeon).", "r²SCAN relaxation in VASP, 126 runs (161 atoms): 1,208 to 7,001 s each on 16 vCPUs (AMD EPYC, Intel Xeon).", "HSE06 single point in VASP, 4 runs (161 atoms): 1,937 to 2,268 s each on 16 vCPUs (AMD EPYC)."]}